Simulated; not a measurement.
{"formula": "K2La6OsI12", "space_group": "P2_1/c", "property": "Mössbauer parameters", "of": {"nucleus": "189Os"}, "method": {"name": "r²SCAN+rVV10", "program": "dft", "known_error": "In our tests its isomer shifts missed 5 measured ones by 0.18 mm/s on average, of a range of 5.3."}, "notes": ["The parameters are for atoms at rest. They are calculated with harder PAW data than usual. Velocities are for the γ ray of 36.2 keV. The coupling is eQVzz, for the ground level's tabulated quadrupole moment Q of +860 mb (Stone, IAEA, INDC(NDS)-0833, 2021).", "The hyperfine field rests on the calculated magnetic order, leaves out its orbital and dipolar parts, which can be as large, and isn't given as a value. It has hardly been tested at this nucleus, and may be several times off.", "The isomer shift is against a source of ¹⁸⁹Ir, from the density at the nucleus by a straight line that is fitted to the measured shifts of 5 sites. So few sites, none of them in an alloy, make the known error itself unsure, and three of them are complex ions, which we calculated in salts of our own choice. We haven't compared this nucleus's calculated couplings with measured ones.", "Spin–orbit coupling is left out, which can move the gradients at and beside Os and I. In our tests it moved some heavy elements' by next to nothing, and Bi's in Bi₂Se₃ by over half.", "The gradients are those of the magnetic state, whose order, uneven filling of the orbitals or slight distortion can give a site a gradient or an asymmetry that the structure's symmetry forbids.", "The remaining notes are on the crystal's structure and ground state.", "r²SCAN+rVV10 can choose the wrong magnetic order, or give one to a crystal that really has none."], "caution": "The crystal's structure or ground state is in some doubt; see the notes after the results.", "values": {"sites": {"Os": {"isomer_shift_mm_per_s": -3.08, "contact_hyperfine_field_T": null}}}, "structure": {"cell": {"a": 9.917, "b": 19.257, "c": 9.916, "beta": 108.35}, "sites": [["K", "4e", 0.4075, 0.1882, 0.5929], ["La", "4e", 0.0057, 0.0442, 0.735], ["La", "4e", 0.0222, 0.1476, 0.0988], ["La", "4e", 0.2949, 0.5137, 0.594], ["Os", "2a", 0, 0, 0], ["I", "4e", 0.0241, 0.106, 0.4196], ["I", "4e", 0.0953, 0.2059, 0.8167], ["I", "4e", 0.314, 0.6811, 0.5168], ["I", "4e", 0.327, 0.5698, 0.9096], ["I", "4e", 0.3476, 0.0295, 0.7934], ["I", "4e", 0.3683, 0.1448, 0.2253]], "relaxed_in": "r²SCAN+rVV10", "starting_structure": "a calculated one from the Materials Project"}, "ground_state": {"method": "r²SCAN+rVV10", "program": "dft", "energy_above_hull_meV_per_atom": 7, "magnetic_order": "ferromagnetic", "kind_of_order_is_decided_in_this_method": false}, "notes_on_the_results": {"notes": ["At Os the calculation gives a contact hyperfine field of −59.8 T, counted as positive along the crystal's net spin moment.", "By Löwdin's projections, Os's d orbitals hold 6.98 electrons, and dxy + dx²−y² − (dxz + dyz)/2 − dz² is +0.01, with z along the axis of Vzz. These counts move charge from anions to cations, so they compare only between sites with like neighbours, and to about 0.03 electron. A positive imbalance makes Vzz more positive, but uneven p orbitals, which aren't counted, often outweigh it.", "The remaining notes are on the crystal's structure and ground state.", "The magnetic order is undecided, since a rougher run with opposed spins, which are slight within the atomic spheres, ended near or below parallel spins and wasn't followed up.", "The ground state's band edges weren't searched for again with spin–orbit coupling, so its gap with that may be too wide.", "In r²SCAN+rVV10, a gap as narrow as this crystal's is often half the real one, or less."]}, "run_times": {"this_property": ["r²SCAN+rVV10 single point with electric field gradients (42 atoms, 24 k-points, spin-polarised, 800 eV cutoff): 13 min on 32 vCPUs (Intel Xeon).", "r²SCAN+rVV10 single point (42 atoms, 24 k-points, spin-polarised): 11 min on 16 vCPUs (Intel Xeon).", "Together these used 9.9 vCPU-hours."]}}